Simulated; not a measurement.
{"formula": "Fe2AlSi", "space_group": "P4/mmm", "property": "plasma frequency and Fermi velocity", "method": {"name": "r²SCAN", "program": "The DFT code and BoltzTraP2 26.3.1", "known_error": "In our tests on 28 metals, its plasma frequencies missed the measured ones by 13% in the median and were mostly too high, most of all in the magnets Fe and FeSn, at 1.7 and 2.6 times the measured."}, "notes": ["BoltzTraP2 interpolated the bands from 405 irreducible k-points. The sums over the Fermi surface are at 300 K, without spin–orbit coupling. The plasma frequency is Drude's, unscreened. All electrons are taken to have one mean free path λ, which isn't calculated. Correlations that make electrons heavier are left out.", "These are the figures of the magnetic order that is given, and can change much with that order.", "The remaining notes are on the crystal's structure and ground state.", "r²SCAN puts the magnetic metals Cr, Fe and Co too low in energy beside many of their compounds, so one that has been made can seem unstable, most of all where that element is among its competing phases."], "caution": "The crystal's structure or ground state is in some doubt; see the notes after the results.", "structure": {"cell": {"a": 2.779, "c": 5.578}, "sites": [["Fe", "2g", 0, 0, 0.2659], ["Al", "1c", 0.5, 0.5, 0], ["Si", "1d", 0.5, 0.5, 0.5]], "relaxed_in": "r²SCAN", "starting_structure": "a calculated one from the Alexandria database"}, "values": {"plasma_frequency_eV": 5.11, "rms_fermi_velocity_1e5_m_per_s": 4.07, "resistivity_times_mean_free_path_1e-16_ohm_m2": 8.95, "lowest_plasma_frequency_eV": 4.73, "highest_plasma_frequency_eV": 5.29, "resistivity_times_mean_free_path_along_best_axis_1e-16_ohm_m2": 8.5, "resistivity_times_mean_free_path_along_worst_axis_1e-16_ohm_m2": 10.0, "spin_polarisation_of_current_percent": -16}, "ground_state": {"method": "r²SCAN", "program": "dft", "energy_above_hull_meV_per_atom": 28, "magnetic_order": "ferromagnetic", "kind_of_order_is_decided_in_this_method": false}, "notes_on_the_results": {"notes": ["The plasma frequency is 5.29 eV in the ab plane and 4.73 along c, with a root mean square of 5.11.", "The resistivity times λ is 8.50 × 10⁻¹⁶ Ω m² in the ab plane and 10.0 along c, with a harmonic mean of 8.95.", "The mean plasma frequency is 3.32 eV for the majority spin and 3.89 eV for the minority spin, which add in squares. In these sums the two spins have 0.11 and 0.54 states per eV and atom, with root-mean-square velocities of 6.34 and 3.41 × 10⁵ m/s. With one relaxation time, the current's spin polarisation is 16%, in favour of the minority spin.", "The remaining notes are on the crystal's structure and ground state.", "The magnetic order is undecided, since the lowest states are too close to rank with confidence. DFT often gives a metal weak moments that the real one lacks, so this one's may not be real."]}, "run_times": {"this_property": ["r²SCAN single point with band energies (4 atoms, 4,624 k-points, bands at 165 k-points, spin-polarised): 25 s on 4 vCPUs (AMD EPYC).", "r²SCAN single point with band energies, 2 runs (4 atoms, 4,624 k-points, spin-polarised): 10 s (bands at 405 k-points) and 10 s (bands at 320 k-points) on 16 vCPUs (AMD EPYC).", "BoltzTraP2, band interpolation and Boltzmann transport, 2 runs (4 atoms): 18 s (9 bands, 165 irreducible k-points) and 21 s (10 bands, 405 irreducible k-points) on 4 vCPUs (AMD EPYC).", "Together these used 9.6 vCPU-minutes."]}}